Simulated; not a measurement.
{"formula": "Zr2N2Se", "space_group": "P6_3/mmc", "property": "electric field gradients and quadrupole couplings", "method": {"name": "r²SCAN", "program": "dft", "known_error": "In our tests on 74 crystals, 83 quadrupole couplings of various elements lay typically 10% from the measured ones, and within 25% four times in five, though small ones can be far off."}, "notes": ["The gradients are for atoms at rest. Vzz is the tensor's principal value of largest size. A coupling is the size of eQVzz/h, for the isotope's tabulated quadrupole moment Q (Stone, IAEA, INDC(NDS)-0833, 2021)."], "caution": "The crystal's structure or ground state is in some doubt; see the notes after the results.", "values": {"sites": {"Zr": {"Vzz_1e21_V_per_m2": 3.13, "asymmetry": 0.0, "isotope": "91Zr", "quadrupole_coupling_size_MHz": 13.3, "highest_NQR_line_MHz": 3.99}, "N": {"Vzz_1e21_V_per_m2": -0.73, "asymmetry": 0.0, "Vzz_axis": "along c (towards a neighbouring Zr)", "isotope": "14N", "quadrupole_coupling_size_MHz": 0.362, "highest_NQR_line_MHz": 0.272}, "Se": {"Vzz_1e21_V_per_m2": 6.57, "asymmetry": 0.0}}}, "structure": {"cell": {"a": 3.653, "c": 13.259}, "sites": [["Zr", "4f", "1/3", "2/3", 0.0982], ["N", "4f", "1/3", "2/3", 0.5658], ["Se", "2b", 0, 0, 0.25]], "relaxed_in": "r²SCAN", "starting_structure": "a calculated one from the Materials Project"}, "ground_state": {"method": "r²SCAN", "program": "dft", "energy_above_hull_meV_per_atom": 0, "magnetic_order": "none"}, "notes_on_the_results": {"notes": ["By Löwdin's projections, N's p orbital along the axis of Vzz holds 1.42 electrons, and the two across it 1.41 each on average. These counts move charge from anions to cations, so they compare only between sites with like neighbours, and to about 0.03 electron. So small an imbalance says little about the gradient.", "The remaining notes are on the crystal's structure and ground state.", "Learned potentials relaxed some other structures of this formula and put them higher, and DFT didn't calculate them, so one may still be lower.", "At its size, the gap in r²SCAN is typically 20 to 40% too narrow, by our tests, and can be under half the real one."]}, "run_times": {"this_property": ["r²SCAN single point with electric field gradients (10 atoms, 300 k-points): 4 s on 4 vCPUs (AMD EPYC).", "r²SCAN single point (10 atoms, 300 k-points): 4 s on 4 vCPUs (AMD EPYC).", "Together these used 32 vCPU-seconds."]}}